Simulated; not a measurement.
{"formula": "TiRuAs", "space_group": "Pnma", "property": "optical response and colour of a metal", "method": {"name": "r²SCAN", "program": "dft", "known_error": "In our tests on 21 metals, its reflectance near 633 nm missed the measured one by 4 percentage points in the median, but by 19 to 28 in copper, TiN and AuAl₂, and in an earlier test by 38 in VN."}, "notes": ["The spectrum is that of independent particles, without local fields or spin–orbit coupling. The free electrons' damping isn't calculated, but taken as 0.1 eV. The transitions between bands are smeared by 0.1 eV, and their lifetimes, which would smooth peaks and dips, are left out.", "A reflectance is a flat surface's at normal incidence, and the colour is that of its mirror reflection in daylight. They and ε are means over polarisations. The film is free-standing and has that mean ε, and the sunlight is AM1.5G. The sphere is far smaller than the wavelength, and a value for a range is a mean over photon energy.", "The lowest plasmon is taken as the first energy at which ε₁ rises through zero with an ε₂ under 2, or under 5 if that zero is sharp. The strongest peak of energy loss can lie far higher. Over 8 eV ε₁ often grazes zero, so the plasmon can be many eV wide, and another zero could have counted. Its energy hasn't been tested against measurement."], "caution": "The crystal's structure or ground state is in some doubt; see the notes after the results.", "values": {"unscreened_plasma_energy_of_free_electrons_eV": 2.57, "least_unscreened_plasma_energy_over_polarisations_eV": 2.22, "polarisation_of_plasmon_and_onset": "along c", "lowest_plasmon_eV": 22.25, "interband_onset_eV": null, "reflectance_percent": {"450 nm": 53, "550 nm": 54, "633 nm": 53, "650 nm": 54}, "permittivity_at_633_nm": {"ε1": 6.2, "ε2": 25}, "interband_ε2": {"0.5 eV": 26, "0.75 eV": 20, "1 eV": 35, "1.25 eV": 33, "1.5 eV": 33, "2 eV": 25, "3 eV": 17, "5 eV": 9.2}, "colour_CIELAB": {"L*": 78, "a*": 1, "b*": 1, "C*": 1}, "sunlight_absorbed_by_an_opaque_piece_percent": 45, "daylight_through_a_10_nm_film_percent": 19, "width_of_hyperbolic_range_eV": 0.0, "absorption_of_a_small_sphere_in_water_um2_per_um3": {"400 to 700 nm": 12, "700 to 1350 nm": 3.4}, "mean_interband_ε2_from_800_to_2500_nm": 29}, "structure": {"cell": {"a": 6.273, "b": 3.916, "c": 7.301}, "sites": [["Ti", "4c", 0.028, 0.25, 0.1846], ["Ru", "4c", 0.1532, 0.25, 0.5578], ["As", "4c", 0.2623, 0.25, 0.8762]], "relaxed_in": "r²SCAN", "starting_structure": "a calculated one from the Open Quantum Materials Database"}, "ground_state": {"method": "r²SCAN", "program": "dft", "energy_above_hull_meV_per_atom": 36, "magnetic_order": "none"}, "notes_on_the_results": {"notes": ["The free electrons' plasma energy is 2.57 eV (2.4 along a, 2.2 along b and 3.0 along c). The plasmon is given for light polarised along c, where the crystal conducts best. That polarisation's ε₁ first rises through zero at 0.66 eV, but with an ε₂ of 25 that is too damped to count as a plasmon. The lowest zero that is sharp, or has little loss, is the plasmon at 22.25 eV.", "Up to 8 eV, the mean ε₂ of the transitions between bands has a local peak of 36 at 1.1 eV. For light polarised along c, the ε₂ of the transitions between bands is already over 1 at 0.3 eV, the lowest energy that is looked at, so no onset is given. A clear window, in which it stays under 1 just above the plasmon, is looked for only where the plasmon lies under 5 eV.", "At 633 nm, by axis, ε is 5.3 + 18i along a, 6.3 + 22i along b and 6.8 + 35i along c. Depending on the polarisation, it reflects 48% along a, 52% along b and 60% along c, a contrast of 12 points.", "The absorption of a small sphere of it in water has no strong, clear peak between 0.5 and 5 eV, but rises to 53 μm² per μm³ by 5 eV. The sphere's plasmon needs ε₁ near −3.5 and a small ε₂.", "From 2.78 eV to 4.41 eV, ε₁ is negative for one polarisation and positive for another, and that is the widest of several such stretches. But to count as hyperbolic it has to be larger in size than ε₂ in both, and no such range is 0.05 eV wide. Within that stretch it comes nearest at 3.51 eV, where ε is 0.99 + 13i along a, 3.8 + 14i along b and −4.7 + 17i along c.", "The remaining notes are on the crystal's structure and ground state.", "Another structure of this formula, one from the Materials Project in space group Ima2, lies 16 meV per atom below the crystal."]}, "run_times": {"this_property": ["r²SCAN single point with independent-particle optics (12 atoms, 320 k-points, 160-point k-mesh for the optics, 183 bands, k·p interpolation between the k-points): 89 s on 4 vCPUs (Intel Xeon)."]}}